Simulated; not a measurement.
{"formula": "Ni2ZrSn", "space_group": "Fm-3m", "property": "relaxed structure and ground state", "method": {"name": "optB86b-vdW", "program": "VASP 6.6.1", "in_general": "The crystal is relaxed with density functional theory in VASP, a plane-wave PAW code, using optB86b-vdW, a nonlocal van der Waals functional, with spin. DFT starts from a learned potential's guess (PET-MAD or PET-OMat) where that lies near the starting structure, and from the starting structure too where the guess goes far. A few collinear magnetic orders are tried wherever a moment survives, and the relaxation keeps the starting symmetry unless such an order lowers it. All this is at 0 K, for perfectly ordered crystals, without zero-point energy, spin–orbit coupling or a Hubbard U. VASP gives the energies, forces and stresses, and our own optimiser moves the atoms and the cell, with the stress corrected for the finite cutoff."}, "values": {"volume_Å3_per_atom": 15.4, "density_g_per_cm3": 8.83, "formation_energy_eV_per_atom": -0.537, "band_gap_eV": 0.0, "magnetic_order": "none"}, "structure": {"cell": {"a": 6.269}, "sites": [["Ni", "8c", 0.25, 0.25, 0.25], ["Zr", "4a", 0, 0, 0], ["Sn", "4b", 0.5, 0.5, 0.5]], "relaxed_in": "optB86b-vdW", "starting_structure": "a measured one from the Crystallography Open Database", "before_relaxation": {"space_group": "Fm-3m", "cell": {"a": 6.276}, "sites": [["Ni", "8c", 0.25, 0.25, 0.25], ["Zr", "4a", 0, 0, 0], ["Sn", "4b", 0.5, 0.5, 0.5]]}}, "measured": ["Measured at an unlisted temperature: a = 6.276 Å (Journal of Magnetism and Magnetic Materials 30, 374, 1983; COD 1539558). The relaxed volume is 0.3% smaller."], "notes_on_the_results": {"notes": ["Relaxed Ni₂ZrSn: space group Fm-3m, 4 atoms in the primitive cell, 15.40 Å³ per atom, 8.83 g/cm³", "Neighbours: Ni has 4 Zr at 2.71 Å, 4 Sn at 2.71 Å and 6 Ni at 3.13 Å. Zr has 8 Ni at 2.71 Å and 6 Sn at 3.13 Å. Sn has 8 Ni at 2.71 Å and 6 Zr at 3.13 Å.", "Formation energy: −0.537 eV per atom, from ferromagnetic fcc Ni (space group Fm-3m), hcp Zr (space group P6_3/mmc) and white Sn (space group I4_1/amd; optB86b-vdW puts this form 23 meV per atom lower than grey Sn).", "Magnetism: no moments. No lower state came from starting with parallel spins.", "Band gap (optB86b-vdW): none, so it is a metal. The density of states at the Fermi level, averaged over about 0.1 eV, is 0.54 per eV per atom."]}, "run_times": {"this_calculation": ["VASP, optB86b-vdW single point, 4 runs (4 atoms, light settings): from 25 s (7×7×7 k-mesh) to 51 s (7×7×7 k-mesh, spin-polarised) on 16 vCPUs, summing to 2.7 min.", "The learned potential PET-OMat, finite-difference Hessian to precondition DFT's relaxation, 2 runs (4 atoms): 9 to 11 s each on 4 vCPUs (Intel Xeon).", "VASP, optB86b-vdW relaxation, 2 runs (4 atoms): 89 s (7×7×7 k-mesh, 3 steps) and 2.8 min (12×12×12 k-mesh, 4 steps) on 16 vCPUs.", "VASP, optB86b-vdW single point with band energies (4 atoms, 9×9×9 k-mesh, bands at 72 k-points): 43 s on 16 vCPUs (AMD EPYC).", "Together these used 2.1 vCPU-hours."]}}